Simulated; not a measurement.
{"formula": "GdYCu2O2S2", "space_group": "P4mm", "property": "magnetic ground state among collinear orders", "method": {"name": "r²SCAN", "program": "dft", "known_error": "On compounds whose moments are Gd's in our tests, it told rightly whether a magnet has a net moment or is an antiferromagnet in 74 of 88, and gave a net moment to 14 of the 68 antiferromagnets. Its competing phases and elements may have used any of our builds. Put on one zero, their energies agreed within 0.13 meV per atom in nine of ten, but about one magnetic run in fifty ended in another state."}, "notes": ["The moments are spins alone, and a site's is that within a sphere whose radius is about 0.4 of its atom's shortest bond.", "The gap in r²SCAN is typically 20 to 30% too narrow, by our tests."], "caution": "Some of these results are doubtful; see the notes after them.", "values": {"magnetic_order": "antiferromagnetic", "kind_of_order_is_decided_in_this_method": true, "net_moment_μB_per_formula_unit": 0.0, "site_moments_μB": {"Gd": [6.84, -6.84]}, "list_of_orders": [{"order": "the ground state's order (spins opposed in all of the Gd–Gd pairs at 3.83 Å and none at 8.36 Å)", "energy_meV_per_magnetic_atom": -2.2}, {"order": "spins opposed in all of the Gd–Gd pairs at 3.83 Å and all at 8.36 Å", "energy_meV_per_magnetic_atom": -2.2}, {"order": "spins opposed in half of the Gd–Gd pairs at 3.83 Å and all at 8.36 Å", "energy_meV_per_magnetic_atom": -1.1}, {"order": "spins opposed in half of the Gd–Gd pairs at 3.83 Å and none at 8.36 Å", "energy_meV_per_magnetic_atom": -1.1}, {"order": "parallel spins", "energy_meV_per_magnetic_atom": 0}]}, "structure": {"cell": {"a": 3.826, "c": 8.363}, "sites": [["Gd", "1a", 0, 0, 0], ["Y", "1b", 0.5, 0.5, 0.2774], ["Cu", "2c", 0.5, 0, 0.6394], ["O", "2c", 0.5, 0, 0.1428], ["S", "1a", 0, 0, 0.468], ["S", "1b", 0.5, 0.5, 0.8123]], "relaxed_in": "r²SCAN", "starting_structure": "a calculated one from the Open Quantum Materials Database"}, "ground_state": {"method": "r²SCAN", "program": "dft", "energy_above_hull_meV_per_atom": 27}, "notes_on_the_results": {"notes": ["By their coarse meshes of k-points, the list's energies can be several meV off.", "Spins are opposed in all of the Gd–Gd pairs at 3.83 Å and in none at 5.41 Å. The spins form alternating (110) layers, 2.7 Å apart.", "This is the lowest state found from six collinear starts. The list's distances and energies, per Gd, are from rougher runs with fewer k-points, on the structure relaxed from parallel spins. With the full k-points, and relaxed only where that promised a gain, this state lies 2.2 meV per Gd below parallel spins. Relaxing this order promised next to no gain, so its structure is the one to which the parallel start relaxed. The list leaves out further states, from 0.0 up."]}}